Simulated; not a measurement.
{"formula": "Ca3Mg4Ag4", "space_group": "Immm", "property": "plasma frequency and Fermi velocity", "method": {"name": "r²SCAN", "program": "The DFT code and BoltzTraP2 26.3.1", "known_error": "In our tests on 28 metals, its plasma frequencies missed the measured ones by 13% in the median and were mostly too high, most of all in the magnets Fe and FeSn, at 1.7 and 2.6 times the measured."}, "notes": ["BoltzTraP2 interpolated the bands from 2392 irreducible k-points. The sums over the Fermi surface are at 300 K, without spin–orbit coupling. The plasma frequency is Drude's, unscreened. All electrons are taken to have one mean free path λ, which isn't calculated. Correlations that make electrons heavier are left out."], "structure": {"cell": {"a": 4.391, "b": 8.032, "c": 15.079}, "sites": [["Ca", "2a", 0, 0, 0], ["Ca", "4j", 0.5, 0, 0.3791], ["Mg", "8l", 0, 0.3057, 0.3256], ["Ag", "4h", 0, 0.1802, 0.5], ["Ag", "4i", 0, 0, 0.223]], "relaxed_in": "r²SCAN", "starting_structure": "a calculated one from the Alexandria database"}, "values": {"plasma_frequency_eV": 4.55, "rms_fermi_velocity_1e5_m_per_s": 6.51, "resistivity_times_mean_free_path_1e-16_ohm_m2": 16.7, "lowest_plasma_frequency_eV": 4.09, "highest_plasma_frequency_eV": 5.0, "resistivity_times_mean_free_path_along_best_axis_1e-16_ohm_m2": 14.8, "resistivity_times_mean_free_path_along_worst_axis_1e-16_ohm_m2": 19.2}, "ground_state": {"method": "r²SCAN", "program": "dft", "energy_above_hull_meV_per_atom": 29, "magnetic_order": "none"}, "notes_on_the_results": {"notes": ["The plasma frequency is 5.00 eV along a, 4.51 along b and 4.09 along c, with a root mean square of 4.55. On their own k-mesh, these sums have 0.45 states per eV and atom at the Fermi level.", "The resistivity times λ is 14.8 × 10⁻¹⁶ Ω m² along a, 16.7 along b and 19.2 along c, with a harmonic mean of 16.7."]}, "run_times": {"this_property": ["r²SCAN single point with band energies, 10 runs (11 atoms, 192 k-points): from 12 s (bands at 60 k-points) to 37 s (bands at 1,196 k-points) on 16 vCPUs (AMD EPYC), summing to 3.9 min.", "BoltzTraP2, band interpolation and Boltzmann transport, 5 runs (11 atoms, 7 bands): from 6 s (60 irreducible k-points) to 53 s (2,392 irreducible k-points) on 4 vCPUs (AMD EPYC), summing to 93 s.", "Together these used 68 vCPU-minutes."]}}